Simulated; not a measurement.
{"formula": "Sr2ScRh4Sb3", "space_group": "P-4m2", "property": "relaxed structure and formation energy", "method": {"name": "r²SCAN", "program": "dft", "known_error": "On compounds other than oxides and halides in our tests, it missed measured formation enthalpies by 0.06 eV per atom and volumes by 1.6% on average. Its competing phases and elements may have used any of our builds. Put on one zero, their energies agreed within 0.13 meV per atom in nine of ten, but about one magnetic run in fifty ended in another state."}, "notes": ["A learned potential took the relaxation's first steps, and DFT finished it. No distortion of lower symmetry was looked for, except any that an order of spins or orbitals brings, so the crystal may be unstable against one.", "The values with spin–orbit coupling rest on a further run, with no atom moved. All the others leave it out.", "The hull is built from a list of measured and predicted phases of these elements, in the same method. Most of those were relaxed by a learned potential and then loosely by DFT, which in a few left the potential's cell as it was.", "In our tests the cohesive energies of 22 transition metals missed by 0.4 eV per atom on average, and a compound carries its elements' errors in proportion.", "The states at the Fermi level are averaged over about 0.1 eV.", "A label such as Rh1 counts that element's sites, in the structure's order.", "Our list of phases has no other structure of this formula, so none was compared."], "structure": {"cell": {"a": 4.396, "c": 11.236}, "sites": [["Sr", "2g", 0, 0.5, 0.2561], ["Sc", "1a", 0, 0, 0], ["Rh", "1c", 0.5, 0.5, 0.5], ["Rh", "1d", 0, 0, 0.5], ["Rh", "2g", 0, 0.5, 0.8632], ["Sb", "1b", 0.5, 0.5, 0], ["Sb", "2g", 0, 0.5, 0.6302]], "relaxed_in": "r²SCAN", "before_relaxation": {"source": "a calculated one from the Alexandria database", "space_group": "P-4m2", "cell": {"a": 4.402, "c": 11.409}, "sites": [["Sr", "2g", 0, 0.5, 0.2556], ["Sc", "1a", 0, 0, 0], ["Rh", "1c", 0.5, 0.5, 0.5], ["Rh", "1d", 0, 0, 0.5], ["Rh", "2g", 0, 0.5, 0.863], ["Sb", "1b", 0.5, 0.5, 0], ["Sb", "2g", 0, 0.5, 0.6309]]}}, "values": {"formation_energy_eV_per_atom": -0.873, "energy_above_hull_meV_per_atom": 48, "cohesive_energy_eV_per_atom": 4.57, "band_gap_eV": 0.0, "states_at_fermi_level_per_eV_per_atom": 0.47, "unenhanced_sommerfeld_coefficient_mJ_per_K2_per_mol_of_atoms": 1.11, "density_g_per_cm3": 7.63, "volume_Å3_per_atom": 21.71, "magnetic_order": "none", "formation_energy_with_spin_orbit_eV_per_atom": -0.868, "band_gap_with_spin_orbit_eV": 0.0, "states_at_fermi_level_with_spin_orbit_per_eV_per_atom": 0.47, "dimensions_of_bonding": 3, "is_polar": false, "nearest_neighbours_Å": {"Rh–Sb": 2.62, "Sc–Rh": 2.68, "Sr–Sb": 3.36}, "neighbours": {"Sr": "6 Sb (4 at 3.36 and 2 at 3.62 Å), 8 Rh (4 at 3.39 and 4 at 3.51 Å) and 2 Sc at 3.62 Å [1 more Sb at 4.20 Å]", "Sc": "4 Rh at 2.68 Å, 4 Sb at 3.11 Å and 4 Sr at 3.62 Å [distorted cuboctahedron]", "Rh1 and Rh2": "4 Sb at 2.64 Å, 4 Rh at 3.11 Å and 4 Sr at 3.51 Å", "Rh3": "3 Sb (1 at 2.62 and 2 at 2.68 Å), 2 Sc at 2.68 Å and 4 Sr at 3.39 Å", "Sb1": "4 Rh at 2.68 Å, 4 Sc at 3.11 Å and 4 Sr at 3.62 Å [distorted cuboctahedron]", "Sb2": "5 Rh (1 at 2.62 and 4 at 2.64 Å) and 4 Sr at 3.36 Å"}, "lowest_mixture_of_other_formulas": [{"formula": "Sc2Rh5Sb", "space_group": "Pbam", "share_of_atoms": 0.4, "formation_energy_eV_per_atom": -0.864, "structure_is_from": "Alexandria"}, {"formula": "SrRh2Sb2", "space_group": "P4/nmm", "share_of_atoms": 0.375, "formation_energy_eV_per_atom": -0.785, "structure_is_from": "OQMD"}, {"formula": "Sr5Sb4", "space_group": "Cmce", "share_of_atoms": 0.225, "formation_energy_eV_per_atom": -1.251, "structure_is_by_analogy": true}], "energy_above_that_mixture_meV_per_atom": 48}, "notes_on_the_results": {"notes": ["The formation energy is relative to fcc Sr (ferromagnetic in r²SCAN, unlike the real metal; the moments lower that metal by about 8 meV per Sr atom), hcp Sc (ferromagnetic in r²SCAN, unlike the real metal; the moments lower that metal by about 40 meV per Sc atom), fcc Rh and rhombohedral Sb.", "No lower state came from starting with parallel or opposed spins."]}, "run_times": {"relaxation_and_ground_state": ["The learned potential PET-MAD, first guess at the structure, which DFT may not use (10 atoms): 12 s on 4 vCPUs (AMD EPYC).", "r²SCAN single point, 8 runs: from 14 s (10 atoms, 144 k-points, light settings) to 55 s (20 atoms, 72 k-points, spin-polarised, light settings) on 4 vCPUs (AMD EPYC), summing to 3.5 min.", "r²SCAN single point, 2 runs (20 atoms, 72 k-points, spin-polarised, light settings): 24 to 27 s each on 16 vCPUs (AMD EPYC).", "r²SCAN relaxation (10 atoms, 196 k-points, 5 steps): 14 s on 16 vCPUs (AMD EPYC).", "r²SCAN single point with band energies (10 atoms, 196 k-points, bands at 121 k-points): 16 s on 16 vCPUs (AMD EPYC).", "r²SCAN single point with density of states (10 atoms, 147 k-points, 1,176-point k-mesh for the density of states): 16 s on 16 vCPUs (AMD EPYC).", "r²SCAN+SOC single point with density of states (10 atoms, 147 k-points, 1,176-point k-mesh for the density of states): 43 s on 16 vCPUs (AMD EPYC).", "Together these used 52 vCPU-minutes."]}}